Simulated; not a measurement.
{"formula": "PbBiNpO6", "space_group": "P4_2nm", "property": "spin–orbit splittings at the band edges", "method": {"name": "r²SCAN with spin–orbit coupling", "program": "dft", "known_error": "In our tests on 11 semiconductors with no atom heavier than tellurium, r²SCAN's split-off energies were typically 5% under the measured ones (in Carrier and Wei, arXiv:cond-mat/0403409), while its gaps are usually too narrow, and its spin splittings have had only one test against measurement (Sakano et al., arXiv:1205.3005)."}, "notes": ["The bands, and so the gap, were made self-consistent with spin–orbit coupling, with no atom moved.", "Coordinates of k are in the reciprocal axes of the conventional cell.", "The remaining notes are on the crystal's structure and ground state.", "Where empty 5f levels set the gap, that in r²SCAN can be far narrower than a hybrid functional's, and we haven't tested it against measurement.", "With spin–orbit coupling a gap in r²SCAN is usually too narrow, so it needn't be nearer the real one than the gap without."], "caution": "Some of these results are doubtful; see the notes after them.", "structure": {"cell": {"a": 5.206, "c": 11.503}, "sites": [["Pb", "2a", 0, 0, 0], ["Bi", "2a", 0, 0, 0.2941], ["Np", "2a", 0, 0, 0.6566], ["O", "4c", 0.1741, 0.1741, 0.5346], ["O", "4c", 0.1819, 0.1819, 0.7791], ["O", "4c", 0.1933, 0.1933, 0.1605]], "relaxed_in": "r²SCAN", "starting_structure": "a calculated one from the Alexandria database"}, "values": {"r²SCAN_gap_without_the_coupling_eV": 0.71, "r²SCAN_gap_with_the_coupling_eV": 0.6, "valence_top_at": "near k = (0.49, 0.49, 0.5)", "conduction_bottom_at": "near k = (0.02, 0.02, 0)", "valence_spin_splitting_meV": 1, "valence_spin_splitting_coefficient_α_eV_Å": 0.06, "conduction_spin_splitting_meV": 2, "conduction_spin_splitting_coefficient_α_eV_Å": "under 0.05"}, "ground_state": {"method": "r²SCAN", "program": "dft", "energy_above_hull_meV_per_atom": 85, "magnetic_order": "none"}, "notes_on_the_results": {"notes": ["r²SCAN's gap with the coupling, 0.60 eV, is well under HSE06's with spin–orbit coupling, 1.87, which can make the spin splittings many times too large.", "Without the coupling, neither edge is a threefold level that lies clear of the other bands, so no split-off energy is given.", "Spins at the valence edge: the band's two branches lie 1.0 meV apart. The edge lies 0.009 Å⁻¹ from A, where time reversal makes them meet, and under 1 meV higher than the band there. Near A they part by 2αk, with a linear coefficient α of 0.06 eV Å across [0 0 1] and next to nothing along it. The spins circle round the point at right angles to k, in Rashba's pattern. Their component along any one axis makes up at most 50% of their squared length, with each direction of k weighted by its splitting squared. Rashba's pattern makes up 100% of the spins' squared length, with the same weights.", "Spins at the conduction edge: the band's two branches lie 1.6 meV apart. The edge lies 0.036 Å⁻¹ from Γ, where time reversal makes them meet, and under 1 meV lower than the band there. Near Γ they have no splitting that is linear in k, or one with a coefficient under 0.05 eV Å. The fit gives about 0.022, which is too small to be resolved here."]}, "run_times": {"this_property": ["r²SCAN+SOC single point with band energies (18 atoms, 75 k-points, with a search for the band edges over many further k-points): 5.4 min on 16 vCPUs (Intel Xeon)."]}}